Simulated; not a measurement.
{"material": "amorphous SiO₂/largely crystalline HfO₂ with an oxide layer of 50% Ag and 50% Y, at 10.9×10¹⁴ cations/cm²", "family": "thinner and thicker dipole layers between amorphous silica and largely crystalline hafnia", "design": {"dopant": "Ag", "codopant": "Y", "share": 50, "cations": 12}, "added_cations_1e14_per_cm2": {"Ag": 5.44, "Y": 5.44}, "method": "Learned potentials made this structure. NEP89 quenched the two films, and PET-MAD relaxed them, and then, with every mass set to 25 u, melted the middle of the stack at 5000 K, held it at 3200 K for 4.5 ps, cooled it to 1400 K in 9 ps and then to 100 K, and relaxed it. r²SCAN at 500 eV (PAW, Γ point, dipole correction) then relaxed it for up to 12 steps, towards 0.12 eV/Å. Atoms tagged 0 stayed where the potentials put them, and those tagged 2 moved as one body. The undoped stacks' and crystalline oxides' values were calculated beforehand in the DFT code, with the same PAW files. A threshold shift is the vacuum step of a blank, which is the same stack with a layer of HfO₂, less this stack's. The blank's layer has as many cations as this one. What HSE06 adds to the blank is taken from a blank with eight. No cell was tested for whether bonds still join the silica to the hafnia.", "check_against_measurements": "At this dose the method failed its check. With La, Al and Y, mean shifts from the blank were 0.37 V off, where predicting no shift gives 0.29, though the three came out in the measured order. From the stack with no layer, which wasn't the check's zero, they were 0.20 V off. The measured values were interpolated or scaled from other doses, and the other elements and quantities are unchecked at this one. No measured shift was compared for Ag. Measured with Y alone, in other stacks: −0.14 V for 0.1 nm of its oxide, and −0.22 V for 0.7 nm (Zheng et al., IEEE Transactions on Electron Devices, 2022).", "limits": "There is no silicon channel, gate metal or fixed charge, and the layer was put at the interface by hand. The potentials have no explicit long-range electrostatics. PET-MAD's energies favour large dipoles more than r²SCAN's do, so it probably exaggerates differences between layers. The slab's free faces can set its gap. The melt's height is fixed by an assumed volume for each oxide, which the added thickness mostly repeats.", "note": "This is one small glass. Its step scatters from glass to glass by 0.6 to 1.2 V, depending on the layer, so only the mean of many is a prediction. A state's shares are as the DFT code divides it among the atoms, and another division would give other shares.", "zero_of_the_shifts": "The blank only adds HfO₂ to HfO₂, which should shift nothing, yet its vacuum step lies 0.41 ± 0.05 V from that of the stack with no layer, for an unknown cause. So the zero of these shifts is unsure by about that much, and those from the blank were mostly more negative than the measured ones.", "threshold_shift_of_all_cells_V": {"mean": -1.019, "standard_error": 0.088, "cells": 117, "mean_from_the_stack_with_no_layer": -0.579}, "r2SCAN": {"vacuum_step_hafnia_less_silica_eV": -0.441, "slab_gap_eV": 2.263, "highest_filled_state_shares": {"O": 0.43, "Si": 0.0, "Hf": 0.03, "Ag": 0.53, "Y": 0.0}, "lowest_empty_state_shares": {"O": 0.38, "Si": 0.02, "Hf": 0.02, "Ag": 0.56, "Y": 0.02}, "threshold_shift_V": -1.314, "largest_force_left_eV_per_angstrom": 0.112, "dopants": {"Ag": {"effective_coordination_number": 2.84, "oxygen_bond_angstrom": 2.291, "share_of_its_oxygens_on_Si": 0.5, "share_of_its_oxygens_on_Hf": 0.67}, "Y": {"effective_coordination_number": 5.04, "oxygen_bond_angstrom": 2.261, "share_of_its_oxygens_on_Si": 0.54, "share_of_its_oxygens_on_Hf": 0.58}}, "Si_O_Si_bridges": 39, "oxygens_on_one_Si": 18, "O_O_bonds": 0}, "structure_from_the_learned_potentials": {"cell_angstrom": [10.5, 10.5, 30.0], "elements": "O Si O Si O O O O O O Si O Si O O O O Si O Si O O O Si O O Si O O O O Si Si Si O O Si O Si O O O O O O O Si Si Si O Si O Si Si O Si O O O O Si O Si Si O O O O O O Si O O Hf O O Hf Hf Hf Hf O Hf O O Hf O Hf Hf Hf Hf O Hf O O O Hf O O Hf Hf O O O O O O O O O O O Hf Hf O O O O O Hf O Hf Hf O Hf Hf O O O Hf O O O O O O O Hf O O O O O O O Ag O Ag Y O Y O O O O Y Y O Ag O O Ag Ag Y O O Ag Y O", "tags": "011100111010010010100100011001100000111000110001110100000111101111111011211212222112122221111221122112222122121211212221211211122221121111121211111111111111111111111111", "positions_angstrom": [[3.092, 1.121, 7.563], [0.769, 9.402, 10.478], [5.448, 5.858, 9.632], [8.23, 8.474, 10.652], [2.183, 6.984, 5.771], [3.866, 6.94, 7.812], [1.853, 1.975, 9.824], [9.789, 8.746, 10.184], [5.81, 9.078, 13.926], [9.058, 6.115, 8.481], [2.207, 3.171, 15.185], [5.565, 9.463, 7.404], [1.804, 0.98, 8.528], [0.355, 6.072, 10.513], [3.583, 2.873, 5.749], [0.832, 9.074, 6.41], [9.828, 1.933, 9.932], [8.568, 6.41, 6.97], [1.634, 9.997, 9.248], [7.041, 9.083, 7.966], [3.903, 4.361, 8.046], [3.365, 6.452, 19.423], [1.005, 6.893, 8.083], [4.42, 4.039, 6.531], [9.868, 6.897, 6.081], [1.99, 4.709, 14.705], [7.812, 3.638, 11.805], [9.535, 0.22, 5.402], [8.294, 2.97, 8.031], [0.567, 2.677, 12.23], [1.729, 8.257, 11.088], [8.001, 0.454, 5.935], [0.483, 0.132, 6.137], [3.167, 1.306, 5.957], [6.786, 10.088, 5.197], [8.024, 4.979, 6.348], [1.774, 6.64, 11.112], [6.49, 4.688, 11.761], [6.343, 6.156, 10.958], [7.524, 7.674, 7.212], [7.779, 2.079, 5.756], [0.487, 0.898, 7.583], [7.156, 9.008, 9.547], [7.904, 0.986, 14.288], [7.997, 10.326, 7.464], [5.934, 3.531, 6.738], [3.774, 6.914, 6.168], [9.315, 3.3, 9.231], [1.521, 9.6, 15.473], [7.289, 6.779, 13.767], [7.532, 3.424, 6.68], [4.715, 6.655, 14.221], [3.947, 5.738, 8.919], [5.308, 9.598, 5.807], [4.627, 8.132, 5.456], [0.841, 7.464, 6.559], [4.285, 0.281, 5.39], [8.581, 4.1, 10.436], [7.38, 2.083, 11.705], [0.558, 0.217, 11.5], [0.626, 1.787, 10.905], [4.343, 5.45, 5.703], [0.07, 5.822, 8.938], [5.857, 7.496, 13.448], [7.813, 6.885, 10.798], [7.599, 5.447, 16.1], [5.533, 7.241, 11.871], [2.894, 5.945, 10.133], [0.12, 4.19, 8.727], [1.712, 0.873, 5.325], [8.171, 6.669, 15.153], [7.962, 9.389, 11.948], [3.761, 3.082, 22.797], [6.891, 0.407, 12.69], [6.58, 9.817, 17.98], [8.961, 8.328, 24.751], [2.883, 7.784, 17.902], [10.258, 3.077, 24.379], [2.347, 8.33, 23.278], [5.01, 3.078, 24.381], [6.482, 10.078, 22.989], [9.711, 10.359, 20.865], [0.542, 3.516, 19.224], [9.01, 6.576, 22.793], [3.627, 10.0, 20.613], [8.961, 1.33, 24.751], [10.258, 6.577, 24.379], [10.259, 10.076, 24.38], [7.595, 1.327, 23.276], [1.436, 6.676, 20.51], [5.192, 8.664, 20.445], [1.95, 2.98, 20.468], [8.272, 6.476, 18.734], [9.01, 10.076, 22.794], [3.712, 8.33, 24.755], [7.266, 4.904, 18.042], [2.323, 9.13, 14.104], [3.712, 4.834, 24.755], [2.346, 4.83, 23.28], [6.112, 9.208, 16.232], [0.561, 2.737, 15.136], [0.902, 4.828, 24.802], [3.712, 1.331, 24.754], [8.961, 4.829, 24.752], [1.233, 6.579, 22.99], [8.824, 9.997, 19.207], [9.012, 3.078, 22.793], [6.155, 8.327, 24.799], [7.601, 8.355, 21.151], [6.483, 3.077, 22.99], [10.44, 1.728, 20.839], [5.009, 10.077, 24.38], [3.986, 4.544, 17.948], [9.722, 6.292, 14.797], [6.154, 1.327, 24.802], [4.468, 8.31, 16.665], [1.232, 3.078, 22.992], [1.233, 10.08, 22.991], [7.596, 4.827, 23.276], [7.772, 4.952, 21.136], [2.345, 1.329, 23.28], [8.833, 6.81, 20.62], [2.513, 8.299, 21.202], [7.595, 8.328, 23.276], [6.759, 10.016, 19.941], [10.288, 5.364, 20.733], [5.053, 0.664, 19.751], [3.761, 10.079, 22.796], [5.009, 6.577, 24.38], [6.482, 6.577, 22.989], [3.761, 6.58, 22.795], [2.508, 1.153, 21.153], [7.829, 0.921, 21.1], [0.903, 8.328, 24.803], [5.651, 3.712, 17.062], [5.591, 5.312, 19.061], [9.332, 3.518, 20.503], [2.334, 4.835, 21.189], [0.021, 10.144, 15.191], [0.903, 1.327, 24.803], [10.351, 8.176, 20.842], [6.154, 4.826, 24.801], [1.069, 7.123, 18.645], [3.195, 5.983, 16.815], [5.414, 4.779, 15.099], [5.206, 0.529, 15.908], [10.187, 6.515, 17.084], [5.048, 6.577, 20.829], [1.788, 6.167, 12.638], [0.16, 4.752, 13.413], [8.702, 3.831, 13.129], [2.441, 0.281, 16.104], [2.937, 9.716, 18.718], [3.387, 2.996, 19.113], [3.879, 1.056, 17.673], [10.012, 1.302, 13.873], [3.025, 2.327, 14.063], [6.798, 2.345, 15.658], [1.571, 8.196, 16.308], [2.959, 3.076, 16.622], [10.384, 3.132, 17.206], [4.751, 3.216, 12.788], [2.656, 6.824, 14.74], [5.023, 0.883, 12.531], [8.354, 3.433, 18.758], [9.343, 9.685, 17.133], [3.841, 0.255, 14.19], [7.837, 8.079, 15.909]]}, "structure_after_r2SCAN": {"cell_angstrom": [10.5, 10.5, 30.0], "elements": "O Si O Si O O O O O O Si O Si O O O O Si O Si O O O Si O O Si O O O O Si Si Si O O Si O Si O O O O O O O Si Si Si O Si O Si Si O Si O O O O Si O Si Si O O O O O O Si O O Hf O O Hf Hf Hf Hf O Hf O O Hf O Hf Hf Hf Hf O Hf O O O Hf O O Hf Hf O O O O O O O O O O O Hf Hf O O O O O Hf O Hf Hf O Hf Hf O O O Hf O O O O O O O Hf O O O O O O O Ag O Ag Y O Y O O O O Y Y O Ag O O Ag Ag Y O O Ag Y O", "tags": "011100111010010010100100011001100000111000110001110100000111101111111011211212222112122221111221122112222122121211212221211211122221121111121211111111111111111111111111", "positions_angstrom": [[3.092, 1.121, 7.563], [0.765, 9.374, 10.431], [5.46, 5.836, 9.589], [8.24, 8.452, 10.629], [2.183, 6.984, 5.771], [3.866, 6.94, 7.812], [1.854, 1.96, 9.826], [9.788, 8.718, 10.121], [5.789, 9.035, 13.849], [9.058, 6.115, 8.481], [2.194, 3.119, 15.128], [5.565, 9.463, 7.404], [1.804, 0.98, 8.528], [0.35, 6.038, 10.491], [3.583, 2.873, 5.749], [0.832, 9.074, 6.41], [9.838, 1.9, 9.888], [8.568, 6.41, 6.97], [1.645, 9.982, 9.214], [7.041, 9.083, 7.966], [3.903, 4.361, 8.046], [3.369, 6.362, 19.338], [1.005, 6.893, 8.083], [4.42, 4.039, 6.531], [9.868, 6.897, 6.081], [1.991, 4.654, 14.64], [7.819, 3.606, 11.783], [9.535, 0.22, 5.402], [8.294, 2.97, 8.031], [0.53, 2.631, 12.213], [1.722, 8.226, 11.034], [8.001, 0.454, 5.935], [0.483, 0.132, 6.137], [3.167, 1.306, 5.957], [6.786, 10.088, 5.197], [8.024, 4.979, 6.348], [1.76, 6.613, 11.099], [6.511, 4.661, 11.7], [6.36, 6.128, 10.917], [7.524, 7.674, 7.212], [7.779, 2.079, 5.756], [0.487, 0.898, 7.583], [7.152, 9.004, 9.54], [7.845, 0.949, 14.231], [7.997, 10.326, 7.464], [5.934, 3.531, 6.738], [3.774, 6.914, 6.168], [9.334, 3.284, 9.22], [1.499, 9.54, 15.416], [7.262, 6.728, 13.699], [7.532, 3.424, 6.68], [4.686, 6.614, 14.13], [3.947, 5.738, 8.919], [5.308, 9.598, 5.807], [4.627, 8.132, 5.456], [0.841, 7.464, 6.559], [4.285, 0.281, 5.39], [8.631, 4.078, 10.438], [7.39, 2.052, 11.65], [0.547, 0.175, 11.452], [0.614, 1.749, 10.893], [4.343, 5.45, 5.703], [0.069, 5.807, 8.922], [5.838, 7.456, 13.382], [7.824, 6.865, 10.751], [7.554, 5.405, 16.038], [5.534, 7.22, 11.798], [2.897, 5.928, 10.128], [0.123, 4.18, 8.681], [1.712, 0.873, 5.325], [8.133, 6.62, 15.094], [7.985, 9.359, 11.924], [3.785, 2.962, 22.723], [6.863, 0.375, 12.625], [6.586, 9.718, 17.902], [8.985, 8.208, 24.678], [2.854, 7.708, 17.847], [10.282, 2.957, 24.306], [2.371, 8.209, 23.205], [5.034, 2.957, 24.307], [6.506, 9.957, 22.916], [9.731, 10.24, 20.794], [0.556, 3.409, 19.17], [9.034, 6.456, 22.72], [3.644, 9.892, 20.545], [8.985, 1.21, 24.678], [10.282, 6.456, 24.306], [10.283, 9.956, 24.307], [7.619, 1.207, 23.202], [1.446, 6.558, 20.449], [5.21, 8.565, 20.369], [1.962, 2.862, 20.415], [8.261, 6.37, 18.66], [9.034, 9.956, 22.72], [3.736, 8.21, 24.681], [7.254, 4.803, 17.977], [2.316, 9.062, 14.063], [3.736, 4.714, 24.682], [2.37, 4.71, 23.206], [6.074, 9.144, 16.166], [0.541, 2.71, 15.085], [0.926, 4.708, 24.728], [3.736, 1.21, 24.68], [8.986, 4.709, 24.678], [1.257, 6.459, 22.917], [8.838, 9.87, 19.135], [9.036, 2.958, 22.719], [6.179, 8.206, 24.726], [7.606, 8.236, 21.072], [6.507, 2.957, 22.917], [10.452, 1.612, 20.765], [5.033, 9.956, 24.307], [3.964, 4.484, 17.898], [9.683, 6.248, 14.738], [6.178, 1.207, 24.728], [4.427, 8.247, 16.576], [1.257, 2.958, 22.918], [1.257, 9.959, 22.918], [7.62, 4.707, 23.202], [7.782, 4.833, 21.065], [2.369, 1.209, 23.206], [8.836, 6.696, 20.549], [2.54, 8.185, 21.126], [7.619, 8.208, 23.203], [6.772, 9.911, 19.862], [10.291, 5.258, 20.646], [5.062, 0.558, 19.677], [3.785, 9.959, 22.722], [5.033, 6.457, 24.306], [6.506, 6.457, 22.915], [3.786, 6.46, 22.722], [2.527, 1.032, 21.076], [7.845, 0.791, 21.025], [0.928, 8.208, 24.73], [5.621, 3.657, 16.985], [5.587, 5.224, 18.986], [9.332, 3.407, 20.433], [2.352, 4.723, 21.113], [0.004, 10.084, 15.097], [0.928, 1.207, 24.73], [10.36, 8.05, 20.782], [6.178, 4.706, 24.728], [1.06, 7.01, 18.583], [3.187, 5.916, 16.746], [5.381, 4.759, 15.036], [5.17, 0.463, 15.857], [10.151, 6.424, 17.039], [5.065, 6.488, 20.756], [1.757, 6.145, 12.618], [0.14, 4.716, 13.408], [8.68, 3.783, 13.125], [2.405, 0.226, 16.049], [2.93, 9.632, 18.658], [3.38, 2.899, 19.039], [3.85, 0.991, 17.632], [9.96, 1.279, 13.863], [2.992, 2.261, 14.004], [6.683, 2.303, 15.548], [1.528, 8.142, 16.265], [2.941, 3.017, 16.558], [10.404, 3.12, 17.153], [4.734, 3.173, 12.772], [2.644, 6.779, 14.706], [5.009, 0.859, 12.494], [8.344, 3.336, 18.694], [9.37, 9.583, 17.066], [3.81, 0.205, 14.141], [7.808, 8.042, 15.825]]}, "run_times": ["melt and quench of 2 cells with the learned potential PET-MAD, 64 runs (168 atoms): 2,908 to 5,626 s each on 4 vCPUs (AMD EPYC, Intel Xeon).", "r²SCAN relaxation, 120 runs (168 atoms): 112 to 866 s each on 16 vCPUs (AMD EPYC, Intel Xeon).", "HSE06 single point, 4 runs (168 atoms): 666 to 1,757 s each on 16 vCPUs (AMD EPYC, Intel Xeon)."]}